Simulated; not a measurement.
{"formula": "Li3AlN2", "space_group": "Ia-3", "property": "electronic permittivity and Born charges", "method": {"name": "HSE06 perturbation theory, with the ions held, on the structure from r²SCAN", "program": "dft", "known_error": "In our tests of HSE06 on 19 crystals without moments, the electronic permittivity was typically 2% from the measured one, and at worst 35% too low."}, "notes": ["The indices and the reflectance, at normal incidence, hold well below the gap and above the vibrations, and the polarisability is by Clausius and Mossotti's relation.", "Tensors have x along a and y in the plane of a and b, and a Born tensor is that of the atom at its site's listed position, with a row for each direction of the field. An element's sites are numbered in the structure's order.", "The structure's stability wasn't tested in HSE06.", "The remaining notes are on the crystal's structure and ground state.", "The gap in r²SCAN is typically 20 to 30% too narrow, by our tests."], "structure": {"cell": {"a": 9.425}, "sites": [["Li", "48e", 0.1112, 0.1515, 0.3757], ["Al", "16c", 0.1154, 0.1154, 0.1154], ["N", "8a", 0, 0, 0], ["N", "24d", 0.217, 0, 0.25]], "relaxed_in": "r²SCAN", "starting_structure": "a measured one from the Crystallography Open Database"}, "values": {"electronic_permittivity": 4.13, "refractive_index": 2.03, "principal_refractive_indices": [2.032, 2.032, 2.032], "birefringence": 0.0, "reflectance_below_the_gap": 0.116, "electronic_polarisability_Å3_per_formula_unit": 6.38, "electronic_permittivity_tensor": [[4.13, 0, 0], [0, 4.13, 0], [0, 0, 4.13]], "born_charges_e": [{"site": "Li", "mean": 0.86, "tensor": [[0.77, 0.03, 0.03], [0.03, 0.9, 0.04], [0.04, -0.01, 0.91]]}, {"site": "Al", "mean": 2.4, "tensor": [[2.4, 0.13, -0.09], [-0.09, 2.4, 0.13], [0.13, -0.09, 2.4]]}, {"site": "N1", "mean": -2.51, "tensor": [[-2.51, -0.43, -0.29], [-0.29, -2.51, -0.43], [-0.43, -0.29, -2.51]]}, {"site": "N2", "mean": -2.48, "tensor": [[-2.37, 0, 0], [0, -2.44, 0.31], [0, 0.44, -2.63]]}]}, "ground_state": {"method": "r²SCAN", "program": "dft", "energy_above_hull_meV_per_atom": 0, "magnetic_order": "none"}, "run_times": {"this_property": ["HSE06 single point (48 atoms, 2×2×2 k-mesh): 11 s on 16 vCPUs (Intel Xeon).", "HSE06 DFPT permittivity and Born charges with their ground state (48 atoms, 2×2×2 k-mesh, further k-points of its own for the field's response): 45 s on 16 vCPUs (Intel Xeon).", "Together these used 15 vCPU-minutes."]}}